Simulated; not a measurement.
{"formula": "K3AlP2", "space_group": "P-1", "property": "point defect", "of": {"defect": "Al vacancy", "site": ["Al", "2i", 0.3491, 0.2213, 0.5748]}, "method": {"name": "r²SCAN+rVV10 supercell at one k-point, searched from several starting structures in PBEsol, corrected for its size, and set against HSE06's band edges", "program": "VASP 6.6.1, with our DFT code for the band edges and the permittivity, and pydefect 0.10.1 for the correction"}, "notes": ["Charges from +1 to −3 were calculated, in a supercell of 96 atoms whose images lie 12.3 Å apart. There, at one mean-value k-point, away from Γ, VASP relaxed 28 defect structures with PBEsol, and then, with r²SCAN+rVV10, the best at each charge that the defect held. A relaxation stops, often at its first step in the second functional, once it is predicted to gain under 4 meV more in the first or 8 meV in the second, and that gain is counted. One that runs out of steps may have up to 50 meV left. The size correction (after Kumagai and Oba) uses a static permittivity of 8.7 to 13.0 by axis. Of three sites it is on the one that is lowest at a charge of −3, by 1.92 and 2.34 eV in PBEsol. Its other charges were started only there, and on another site its levels may differ. Of the four sites that Al has, only three were calculated."], "caution": "Some of these results are doubtful; see the notes after them.", "values": {"host_band_gap_eV": 1.41, "stable_charges": [1, -1, -3], "further_charges_may_be_stable": true, "transition_levels": [{"charges": "+1/-1", "above_valence_band_eV": 0.71, "below_conduction_band_eV": 0.7}, {"charges": "-1/-3", "above_valence_band_eV": 1.36, "below_conduction_band_eV": 0.04}], "formation_energy_with_fermi_level_at_valence_band_top_eV": {"+1": 0.56, "0": 1.39, "-1": 1.98, "-2": 3.35, "-3": 4.71}, "formation_energy_with_fermi_level_in_mid_gap_eV": 1.26, "growth_for_these_energies": {"favours_the_defect": "most", "chemical_potentials_from_elements_at_0_K_eV": {"Al": -1.22}, "in_equilibrium_with": ["solid K₆AlP₃ (structure by analogy)", "solid K₅P₄ (structure by analogy)"]}, "opposite_growth": {"chemical_potentials_from_elements_at_0_K_eV": {"Al": -0.31}, "in_equilibrium_with": ["elemental K", "solid K₃Al₂P₃ (structure by analogy)"], "adds_to_formation_energy_eV": 0.92}, "capture_of_a_carrier": {"charge_before": 0, "captures": "electron", "zero_phonon_line_eV": 0.82, "relaxation_energy_eV": 1.19, "mean_phonon_energy_meV": null, "huang_rhys_factor": null, "classical_barrier_to_nonradiative_capture_eV": null, "emission_peak_if_radiative_eV": null, "emission_width_at_300_K_eV": null}}, "structure": {"cell": {"a": 8.789, "b": 11.744, "c": 15.141, "alpha": 72.58, "beta": 73.25, "gamma": 71.86}, "sites": [["K", "2i", 0.0134, 0.3792, 0.0851], ["K", "2i", 0.0092, 0.425, 0.6597], ["K", "2i", 0.0367, 0.0813, 0.2432], ["K", "2i", 0.1552, 0.0842, 0.807], ["K", "2i", 0.1785, 0.9197, 0.4719], ["K", "2i", 0.2809, 0.2485, 0.8818], ["K", "2i", 0.31, 0.7624, 0.1821], ["K", "2i", 0.3222, 0.398, 0.194], ["K", "2i", 0.326, 0.6217, 0.482], ["K", "2i", 0.3371, 0.573, 0.7448], ["K", "2i", 0.4642, 0.9004, 0.6504], ["K", "2i", 0.4796, 0.1075, 0.0874], ["Al", "2i", 0.0927, 0.8574, 0.9912], ["Al", "2i", 0.1399, 0.2669, 0.4462], ["Al", "2i", 0.3434, 0.6114, 0.9904], ["Al", "2i", 0.3491, 0.2213, 0.5748], ["P", "2i", 0.0126, 0.7072, 0.6568], ["P", "2i", 0.0911, 0.6615, 0.1056], ["P", "2i", 0.1363, 0.1286, 0.5918], ["P", "2i", 0.1722, 0.0128, 0.0377], ["P", "2i", 0.2805, 0.7803, 0.8576], ["P", "2i", 0.3422, 0.3688, 0.4307], ["P", "2i", 0.406, 0.4092, 0.9604], ["P", "2i", 0.4954, 0.828, 0.318]], "relaxed_in": "r²SCAN+rVV10", "starting_structure": "a measured one from the Crystallography Open Database"}, "ground_state": {"method": "r²SCAN+rVV10", "program": "our DFT code", "energy_above_hull_meV_per_atom": 0, "magnetic_order": "none"}, "notes_on_the_results": {"notes": ["Aligned by the mean electrostatic potential, HSE06's valence-band top lies 0.29 eV below r²SCAN+rVV10's, and its conduction-band bottom 0.11 eV above r²SCAN+rVV10's, whose gap is 1.01 eV with the supercell's settings. Unless it is said below, a deep level stays put while those edges move, so its depth changes by that edge's shift.", "The level (+1/−1) takes more than one electron at once (negative U), and there the charge 0 lies 0.12 eV higher. The level (−1/−3) takes more than one electron at once, but there the charge −2 lies 0.01 eV higher, so near that a negative U isn't shown.", "At a charge of −3, one K atom nearby moves 1.5 Å towards the site, and then has 4 P at 3.23 to 3.86 Å, 4 K at 3.37 to 3.90 Å and 1 Al at 3.48 Å, while one other K atom moves 0.8 Å towards the site. At a charge of −1, one P atom nearby moves 1.2 Å towards the site, and then has 1 P at 2.28 Å and 1 Al at 2.41 Å, while 3 other P atoms move 0.6 to 1.1 Å. At a charge of +1, one P atom nearby moves 2.1 Å, into the empty site, and then has 2 P at 2.25 Å.", "At a charge of 0 the defect can capture an electron from the conduction-band bottom, which frees 0.82 eV. The atoms then rearrange, by 19.1 amu^½ Å in mass-weighted distance, and give 1.19 eV to phonons, which is more than that, so it gives off no light. Of that relaxation, 0.07 eV is the correction for the cell's size, mostly for the ions' polarisation beyond it. The motion and its forces are only those within the cell. An atom moves by 1.5 Å or more, so that distance is too long if a like site lies nearer. By the forces that set off that motion, the phonons' mean energy is 7 meV, and so the Huang–Rhys factor is 182. The two states' parabolas cross 0.03 eV up, which is the classical barrier to capture without light. Any error in HSE06's gap passes into these energies. This capture is at the level (0/−1), 0.59 eV above the valence-band top and 0.82 eV below the conduction-band bottom. That isn't among the levels above, since the state at a charge of 0 misses being stable by 0.12 eV where it comes nearest. In that state, with one unpaired electron and 43% of the atoms' spin on four K, one P atom nearby moves 2.2 Å, into the empty site, and then has 2 P at 2.27 Å. One pair of parabolas doesn't describe so long a move, so the phonons' energy, the Huang–Rhys factor and the barrier can't be trusted. In our tests in GaN, this method's emission peaks were 0.15 to 0.9 eV too low.", "At a charge of −1 or above, the vacancy's holes can bond the anions around it in many ways. So further starting structures brought those anions together, or moved one towards the empty site. The most promising new structures, if any, were also relaxed in r²SCAN+rVV10, and count where it finds them clearly lower. A still lower one isn't ruled out. That near the conduction-band bottom, and at so high a charge, (−1/−3) may not lie in the gap at all, given the error of the correction for the cell's size.", "With the Fermi level at the valence-band top, P on Al's site and a distant vacancy of P together cost 0.6 eV less, so there this vacancy may turn into such a pair.", "The size correction reaches 1.5 eV, so the energy at a charge of −3 is less sure. The level (−1/−3) lies inside r²SCAN's own conduction band, and would leave the gap if it moved with that edge to HSE06's. Only the nearest neighbours are listed, so longer bonds may be left out.", "The remaining notes are on the crystal's structure and ground state.", "An estimate puts this formula's other structure higher. It rests on a stored DFT result in our DFT code's r²SCAN, shifted by a fit to the scale of our DFT code's r²SCAN+rVV10. Only the shift depends on a structure that a learned potential relaxed.", "At its size, the gap in r²SCAN+rVV10 is typically 20 to 40% too narrow, by our tests, and can be under half the real one."], "on_the_method": {"known_error": "This sort of defect wasn't checked systematically, but donors' levels deeper than 0.1 eV were 0.4 eV from measured ones on average, and anion vacancies' 0.6 eV; formation energies were 0.5 eV off for Schottky and Frenkel pairs, nearly all in halides, and a like calculation of neutral oxygen vacancies was 0.8 eV off."}}, "run_times": {"this_property": ["Our DFT code, r²SCAN single point, 2 runs (48 atoms): 13 s (8 k-points) and 27 s (32 k-points) on 16 vCPUs (AMD EPYC).", "Our DFT code, r²SCAN single point with band energies, 3 runs (48 atoms): from 16 s (8 k-points, bands at 7 k-points) to 35 s (8 k-points, bands at 40 k-points) on 16 vCPUs, summing to 72 s.", "Our DFT code, HSE06 single point (48 atoms, 4 k-points): 3.8 min on 32 vCPUs (Intel Xeon).", "Our DFT code, r²SCAN DFPT Γ-point phonons, permittivity and Born charges with their ground state (48 atoms, 18 k-points, further k-points of its own for the field's response): 13 min on 16 vCPUs (Intel Xeon).", "pydefect, finite-size charge corrections, 33 runs: 2 to 4 s each on 4 vCPUs, summing to 75 s.", "Its runs, timed or not, include those on the perfect crystal, and any on an element, but not those behind its hull of competing phases."]}}